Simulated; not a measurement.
{"formula": "C18H22NiO14", "space_group": "P-1", "property": "electric field gradients and quadrupole couplings", "method": {"name": "r²SCAN+rVV10", "program": "our DFT code", "known_error": "In our tests on 74 crystals, none a known magnet or with a U, 83 quadrupole couplings lay typically 10% from the measured ones, but small ones can be far off, and in four salts with nearly degenerate d orbitals Fe's Mössbauer splittings were mostly 1.6 to 3 times too large."}, "notes": ["The gradients are for atoms at rest. Vzz is the tensor's principal value of largest size. A coupling is the size of eQVzz/h, for the isotope's tabulated quadrupole moment Q (Stone, IAEA, INDC(NDS)-0833, 2021). A site's number counts its element's sites in the structure's order.", "The gradient at Ni is less sure than the known error says. In our repeats of gradients over 0.3 × 10²¹ V/m² that passed our other checks, our DFT code's and VASP's sizes differed by over a quarter at 17 of 48 sites of Ni and 12 of 44 of Ir, against 4% of all others.", "The gradients are those of the magnetic state, whose order, uneven filling of the orbitals or slight distortion can give a site a gradient or an asymmetry that the structure's symmetry forbids. Where it makes a site's atoms differ, the largest is given. An NQR line leaves out the hyperfine field of that order, which would split it.", "Our tests had no ²H. Where water or a CH₃, NH₃ or NH₄ group turns, a measured coupling is an average, and can be far smaller.", "The remaining notes are on the crystal's structure and ground state.", "Without a U, the gap in r²SCAN+rVV10 of a compound with moments on an open d shell can be several times too narrow.", "r²SCAN+rVV10 can choose the wrong magnetic order, or give one to a crystal that really has none."], "caution": "Some of these results are doubtful; see the notes after them.", "structure": {"cell": {"a": 4.856, "b": 5.507, "c": 18.181, "alpha": 98.91, "beta": 94.1, "gamma": 95.91}, "sites": [["Ni", "1a", 0, 0, 0], ["H", "2i", 0.0153, 0.6628, 0.7692], ["H", "2i", 0.1553, 0.6643, 0.8999], ["H", "2i", 0.1987, 0.6308, 0.5149], ["H", "2i", 0.2227, 0.352, 0.9545], ["H", "2i", 0.2729, 0.7781, 0.2499], ["H", "2i", 0.3736, 0.9018, 0.8999], ["H", "2i", 0.3667, 0.2997, 0.6835], ["H", "2i", 0.3643, 0.4056, 0.3343], ["H", "2i", 0.3744, 0.1236, 0.4275], ["H", "2i", 0.4486, 0.2863, 0.015], ["H", "2i", 0.4815, 0.606, 0.189], ["C", "2i", -0.0078, 0.2137, 0.2718], ["C", "2i", -0.0055, 0.7262, 0.432], ["C", "2i", 0.0016, 0.8972, 0.3767], ["C", "2i", 0.1754, 0.784, 0.1342], ["C", "2i", 0.2102, 0.1444, 0.6813], ["C", "2i", 0.2143, -0.0135, 0.7339], ["C", "2i", 0.2027, 0.2516, 0.3296], ["C", "2i", 0.2108, 0.0941, 0.3823], ["C", "2i", 0.3839, 0.7781, 0.1996], ["O", "2i", 0.0471, 0.3577, 0.8702], ["O", "2i", 0.2023, 0.4353, 0.5689], ["O", "2i", 0.2129, 0.7603, 0.4807], ["O", "2i", 0.2572, 0.8125, 0.931], ["O", "2i", 0.2402, 0.9291, 0.0894], ["O", "2i", 0.256, 0.3193, 0.0062], ["O", "2i", 0.4124, 0.0133, 0.7923]], "relaxed_in": "r²SCAN+rVV10", "starting_structure": "a measured one from the Crystallography Open Database"}, "values": {"sites": {"Ni": {"Vzz_1e21_V_per_m2": 2.31, "asymmetry": 0.74, "isotope": "61Ni", "quadrupole_coupling_size_MHz": 9.06, "highest_NQR_line_MHz": 4.92}, "H1": {"Vzz_1e21_V_per_m2": 2.82, "asymmetry": 0.07, "isotope": "2H", "quadrupole_coupling_size_MHz": 0.195, "highest_NQR_line_MHz": 0.15}, "H2": {"Vzz_1e21_V_per_m2": 3.33, "asymmetry": 0.11, "isotope": "2H", "quadrupole_coupling_size_MHz": 0.23, "highest_NQR_line_MHz": 0.179}, "H3": {"Vzz_1e21_V_per_m2": 2.18, "asymmetry": 0.18, "isotope": "2H", "quadrupole_coupling_size_MHz": 0.151, "highest_NQR_line_MHz": 0.12}, "H4": {"Vzz_1e21_V_per_m2": 3.06, "asymmetry": 0.1, "isotope": "2H", "quadrupole_coupling_size_MHz": 0.212, "highest_NQR_line_MHz": 0.164}, "H5": {"Vzz_1e21_V_per_m2": 2.63, "asymmetry": 0.07, "isotope": "2H", "quadrupole_coupling_size_MHz": 0.182, "highest_NQR_line_MHz": 0.14}, "H6": {"Vzz_1e21_V_per_m2": 3.59, "asymmetry": 0.11, "isotope": "2H", "quadrupole_coupling_size_MHz": 0.248, "highest_NQR_line_MHz": 0.193}, "H7": {"Vzz_1e21_V_per_m2": 2.98, "asymmetry": 0.07, "isotope": "2H", "quadrupole_coupling_size_MHz": 0.206, "highest_NQR_line_MHz": 0.158}, "H8": {"Vzz_1e21_V_per_m2": 2.91, "asymmetry": 0.05, "isotope": "2H", "quadrupole_coupling_size_MHz": 0.201, "highest_NQR_line_MHz": 0.153}, "H9": {"Vzz_1e21_V_per_m2": 2.86, "asymmetry": 0.06, "isotope": "2H", "quadrupole_coupling_size_MHz": 0.198, "highest_NQR_line_MHz": 0.151}, "H10": {"Vzz_1e21_V_per_m2": 3.54, "asymmetry": 0.07, "isotope": "2H", "quadrupole_coupling_size_MHz": 0.245, "highest_NQR_line_MHz": 0.188}, "H11": {"Vzz_1e21_V_per_m2": 2.6, "asymmetry": 0.07, "isotope": "2H", "quadrupole_coupling_size_MHz": 0.18, "highest_NQR_line_MHz": 0.138}, "C1": {"Vzz_1e21_V_per_m2": 2.45, "asymmetry": 0.28}, "C2": {"Vzz_1e21_V_per_m2": 3.68, "asymmetry": 0.81}, "C3": {"Vzz_1e21_V_per_m2": 2.17, "asymmetry": 0.69}, "C4": {"Vzz_1e21_V_per_m2": 3.84, "asymmetry": 0.35}, "C5": {"Vzz_1e21_V_per_m2": 2.26, "asymmetry": 0.13}, "C6": {"Vzz_1e21_V_per_m2": -3.55, "asymmetry": 0.21}, "C7": {"Vzz_1e21_V_per_m2": 3.05, "asymmetry": 0.06}, "C8": {"Vzz_1e21_V_per_m2": 2.96, "asymmetry": 0.14}, "C9": {"Vzz_1e21_V_per_m2": 4.18, "asymmetry": 0.11}, "O1": {"Vzz_1e21_V_per_m2": -11.8, "asymmetry": 0.74, "Vzz_axis": "at 89° to its shortest bond (to C)", "isotope": "17O", "quadrupole_coupling_size_MHz": 7.33, "highest_NQR_line_MHz": 2.03}, "O2": {"Vzz_1e21_V_per_m2": -12.7, "asymmetry": 0.42, "Vzz_axis": "at 86° to its shortest bond (to C)", "isotope": "17O", "quadrupole_coupling_size_MHz": 7.89, "highest_NQR_line_MHz": 2.29}, "O3": {"Vzz_1e21_V_per_m2": 12.4, "asymmetry": 0.15, "Vzz_axis": "at 46° to the line to its nearest atom, an H", "isotope": "17O", "quadrupole_coupling_size_MHz": 7.67, "highest_NQR_line_MHz": 2.29}, "O4": {"Vzz_1e21_V_per_m2": -12.5, "asymmetry": 0.78, "Vzz_axis": "at 86° to the line to its nearest atom, an H", "isotope": "17O", "quadrupole_coupling_size_MHz": 7.77, "highest_NQR_line_MHz": 2.13}, "O5": {"Vzz_1e21_V_per_m2": -10.9, "asymmetry": 0.81, "Vzz_axis": "at 84° to its shortest bond (to C)", "isotope": "17O", "quadrupole_coupling_size_MHz": 6.73, "highest_NQR_line_MHz": 1.84}, "O6": {"Vzz_1e21_V_per_m2": -11.3, "asymmetry": 0.93, "Vzz_axis": "at 82° to the line to its nearest atom, an H", "isotope": "17O", "quadrupole_coupling_size_MHz": 6.99, "highest_NQR_line_MHz": 1.87}, "O7": {"Vzz_1e21_V_per_m2": 17.3, "asymmetry": 0.79, "Vzz_axis": "at 32° to its shortest bond (to C)", "isotope": "17O", "quadrupole_coupling_size_MHz": 10.7, "highest_NQR_line_MHz": 2.94}}}, "ground_state": {"method": "r²SCAN+rVV10", "program": "our DFT code", "energy_above_hull_meV_per_atom": 154, "magnetic_order": "antiferromagnetic"}, "notes_on_the_results": {"notes": ["By Löwdin's projections, O2's p orbital along the axis of Vzz holds 1.80 electrons, and the two across it 1.49 each on average; O4's p orbital along the axis of Vzz holds 1.90 electrons, and the two across it 1.58 each on average; O7's p orbital along the axis of Vzz holds 1.25 electrons, and the two across it 1.73 each on average. These counts move charge from anions to cations, so they compare only between sites with like neighbours, and to about 0.03 electron. In our tests such counts followed large changes of a gradient, but not always those of about 10%.", "Where the asymmetry is near 1, Vzz's sign and axis say little.", "The remaining notes are on the crystal's structure and ground state.", "Its volume ends 7% smaller than in the measured structure from which it began. The calculation leaves out thermal and zero-point expansion."]}, "run_times": {"this_property": ["Our DFT code, r²SCAN+rVV10 single point with electric field gradients (110 atoms, 48 k-points, spin-polarised): 1.9 min on 16 vCPUs (Intel Xeon).", "Our DFT code, r²SCAN+rVV10 single point (110 atoms, 48 k-points, spin-polarised): 3.3 min on 16 vCPUs (Intel Xeon).", "Together these used 83 vCPU-minutes."]}}